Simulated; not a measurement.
{"formula": "AgCuS", "space_group": "Pnma", "property": "point defect", "of": {"defect": "Sm on Ag's site"}, "method": {"name": "HSE06 supercell at one k-point, with the atoms held where r²SCAN left them after a search in PBEsol, and corrected for its size, with the 4f electrons of Sm held in the core, as many as Sm³⁺ has", "program": "VASP 6.6.1, with our DFT code for the band gap and the permittivities, and pydefect 0.10.1 for the correction", "known_error": "This sort of defect wasn't checked systematically, but donors' levels deeper than 0.1 eV were 0.3 eV from measured ones on average, and anion vacancies' 0.5 eV; any level at which the 4f shell of Sm gains or loses an electron is missing, and so is any charge that needs one."}, "notes": ["Charges from +2 to 0 were calculated, in a supercell of 48 atoms whose images lie 10.3 Å apart. There, at one mean-value k-point, away from Γ, VASP relaxed eleven defect structures with PBEsol, and then, with r²SCAN, the best at each charge that the defect held. A relaxation stops, often at its first step in the second functional, once it is predicted to gain under 4 meV more in the first or 8 meV in the second, and that gain is counted. One that runs out of steps may have up to 50 meV left. The size correction (after Kumagai and Oba) uses a static permittivity of 12 to 22 by axis.", "Only the nearest neighbours are listed, so longer bonds may be left out.", "The remaining notes are on the crystal's structure and ground state.", "A measured crystal that otherwise matches it is reported with a distortion to a lower symmetry, which the calculated one lacks.", "r²SCAN puts Cu's and Ag's filled d levels too high, so such a compound's gap is typically 0.6 to 1.1 eV too narrow, and can close."], "caution": "Some of these results are doubtful; see the notes after them.", "structure": {"cell": {"a": 8.156, "b": 3.98, "c": 6.577}, "sites": [["Ag", "4c", 0.0127, 0.25, 0.1787], ["Cu", "4c", 0.24, 0.25, 0.8015], ["S", "4c", 0.2268, 0.25, 0.4519]], "relaxed_in": "r²SCAN", "starting_structure": "a measured one from the Crystallography Open Database"}, "values": {"host_band_gap_eV": 1.22, "stable_charges": [2, 1, 0], "further_charges_may_be_stable": true, "transition_levels": [{"charges": "+2/+1", "above_valence_band_eV": null, "below_conduction_band_eV": null}, {"charges": "+1/0", "above_valence_band_eV": null, "below_conduction_band_eV": null}]}, "ground_state": {"method": "r²SCAN", "program": "our DFT code", "energy_above_hull_meV_per_atom": 17, "magnetic_order": "none"}, "notes_on_the_results": {"notes": ["VASP then ran HSE06 on three of the defect's structures and on the perfect cell, with the atoms held. Those are the states that were stable in r²SCAN or might become so, and the hybrid hasn't tested any other charge. The valence-band top is the perfect cell's highest level, moved by r²SCAN's step from its k-point to the true top, and the gap of 1.2 eV is HSE06's by our DFT code.", "A carrier that is widely spread in r²SCAN isn't shown to be localised in the hybrid. In so small a cell its exchange with itself and the size correction then make its level too deep, so that isn't settled.", "As the Fermi level rises through the gap, the defect's charge goes from +2 to +1, then 0. (+2/+1) isn't settled, and came out 0.82 eV above the valence-band top and 0.41 eV below the conduction-band bottom. (+1/0) isn't settled, and came out 0.90 eV above the valence-band top and 0.33 eV below the conduction-band bottom. No negative state was found to be stable in the gap.", "Counting from the valence-band top, the study from r²SCAN's energies, in the same gap, has (+2/+1) at 0.70 eV; (+1/0) at 0.97 eV.", "At a charge of +2, it has 4 S at 2.67 to 2.83 Å and 5 Cu at 2.96 to 3.22 Å, where Ag had 2 S at 2.50 Å and 5 Cu at 2.87 to 3.10 Å, and lies 0.4 Å off the site. At a charge of +1, with one unpaired electron, it has 4 S at 2.68 to 2.86 Å, 5 Cu at 2.95 to 3.23 Å and 1 Ag at 3.27 Å, where Ag had 2 S at 2.50 Å, 5 Cu at 2.87 to 3.10 Å and 1 Ag at 3.09 Å, and lies 0.4 Å off the site. At a charge of 0, it has 4 S at 2.71 to 2.81 Å, 4 Cu at 2.95 to 3.26 Å and 2 Ag at 3.29 Å, where Ag had 2 S at 2.50 Å, 4 Cu at 2.87 to 2.95 Å and 2 Ag at 3.09 Å, and lies 0.4 Å off the site, and one Cu atom has moved 0.8 Å away from the defect's site.", "The 4f electrons of Sm are held in the core, so any band edge, level or trapping that they would bring is left out. No run was made at a negative charge, since the search stops where PBEsol shows no level of the defect's own for more electrons, so such a state isn't ruled out.", "The remaining notes are on the crystal's structure and ground state.", "The crystal's relaxation began in space group Pmc2_1 with 12 atoms in the primitive cell, and ended within 0.03 Å of the higher symmetry of space group Pnma."]}, "run_times": {"this_property": ["Our DFT code, r²SCAN single point (12 atoms, 54 k-points): 10 s on 4 vCPUs (AMD EPYC).", "Our DFT code, HSE06 single point with band energies (12 atoms, 72 k-points, bands at 2 k-points): 2.3 min on 16 vCPUs (AMD EPYC).", "Our DFT code, r²SCAN single point with band energies (12 atoms, 108 k-points, bands at 4 k-points): 13 s on 4 vCPUs (AMD EPYC).", "Our DFT code, r²SCAN DFPT Γ-point phonons, permittivity and Born charges with their ground state (12 atoms, 200 k-points, further k-points of its own for the field's response): 2.1 min on 16 vCPUs (AMD EPYC).", "pydefect, finite-size charge corrections, 10 runs: 2 to 4 s each on 4 vCPUs, summing to 36 s.", "Its runs, timed or not, include those on the perfect crystal, and the semilocal search for the defect's structures."]}}